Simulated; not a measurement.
{"formula": "CuC6O4N8H4", "space_group": "P-1", "property": "magnetic ordering temperature, exchange couplings and magnons", "method": {"name": "r²SCAN+rVV10 fit to collinear orders' energies, with a classical Monte Carlo", "program": "The DFT code and UppASD 6.0.2", "known_error": "Our tests had too few crystals with such spins to give its error."}, "notes": ["These values belong to the calculated collinear order, which may well not be the real one, and another order would have others.", "The couplings are from the energies of collinear orders, with the relaxed crystal held. 14 runs were made, in cells of up to 46 atoms. The k-meshes have 18 to 27 points.", "They are fitted to E = −Σ J e·e over pairs of unit vectors, so a positive J favours parallel spins. There are 7 couplings, out to 8.2 Å, which take in those of longer bonds. They have as many terms as there are energies, so nothing tests the fit.", "This fit gave KCuF₃ five times its measured temperature, so with spins on Cu its temperatures may be far too high.", "The model leaves out anisotropy, which can hold a collinear order against a small gain.", "The Curie–Weiss temperature is much rougher than an ordering temperature, and can have the wrong sign where couplings compete.", "A coupling's neighbours are the number of such pairs that an atom of its first site has, on average.", "With the same couplings, quantum spins S would have mean-field and Curie–Weiss temperatures (S + 1)/S times as large as these classical ones.", "The remaining notes are on the crystal's structure and ground state.", "Without a U, the gap in r²SCAN+rVV10 of a compound with moments on an open d shell can be several times too narrow.", "r²SCAN+rVV10 can choose the wrong magnetic order, or give one to a crystal that really has none."], "caution": "Some of these results are doubtful; see the notes after them.", "structure": {"cell": {"a": 6.283, "b": 6.791, "c": 6.766, "alpha": 111.32, "beta": 102.53, "gamma": 104.42}, "sites": [["Cu", "1a", 0, 0, 0], ["C", "2i", 0.1714, 0.4228, 0.9679], ["C", "2i", 0.1738, 0.6256, 0.9633], ["C", "2i", 0.2136, 0.867, 0.6295], ["O", "2i", 0.3999, 0.3163, 0.5746], ["O", "2i", 0.4053, 0.169, 0.2316], ["N", "2i", 0.0018, 0.7012, 0.995], ["N", "2i", 0.1218, 0.9454, 0.7534], ["N", "2i", 0.2982, 0.7786, 0.4745], ["N", "2i", 0.4926, 0.236, 0.44], ["H", "2i", 0.3082, 0.3584, 0.939], ["H", "2i", 0.316, 0.7276, 0.9355]], "relaxed_in": "r²SCAN+rVV10", "starting_structure": "a measured one from the Crystallography Open Database"}, "values": {"neel_temperature_K": 1.9, "mean_field_temperature_K": 8.0, "curie_weiss_temperature_K": -7.4, "model_keeps_the_order": false, "magnon_bandwidth_meV": null, "mean_spins_with_what_they_induce_μB": {"Cu": 1.0}, "chief_couplings": [{"pair": "Cu–Cu", "distance_Å": 6.28, "neighbours": 2, "spins": "parallel", "J_meV": 0.04}, {"pair": "Cu–Cu", "distance_Å": 6.77, "neighbours": 2, "spins": "parallel", "J_meV": 0.0}, {"pair": "Cu–Cu", "distance_Å": 6.79, "neighbours": 2, "spins": "opposed", "J_meV": -0.99}, {"pair": "Cu–Cu", "distance_Å": 7.64, "neighbours": 4, "spins": "opposed", "J_meV": 0.0}, {"pair": "Cu–Cu", "distance_Å": 8.02, "neighbours": 2, "spins": "opposed", "J_meV": 0.0}, {"pair": "Cu–Cu", "distance_Å": 8.17, "neighbours": 2, "spins": "parallel", "J_meV": 0.0}]}, "ground_state": {"method": "r²SCAN+rVV10", "program": "dft", "energy_above_hull_meV_per_atom": 574, "magnetic_order": "antiferromagnetic"}, "notes_on_the_results": {"notes": ["All of one atom's couplings add up to: Cu +2.06 meV. In such a sum each counts as positive where it favours this order. In the model, parallel spins lie 2.0 meV per spin above this order, with the structure held.", "Cooled in UppASD, the model ends in another collinear order, 0.01 meV per spin below this order. That gain is 0.6% of the cooled state's energy. In that state the Cu–Cu pairs at 6.77 Å that are parallel in this order have a mean cosine of −1.00, and the Cu–Cu pairs at 7.64 Å that are opposed in this order have a mean cosine of +1.00.", "In a classical Monte Carlo (UppASD) the cooled state orders at 1.9 K, against 8.0 K in mean field. That state isn't the collinear order that was calculated, but is nearly level with it and has no net moment either, so its temperatures are taken for the crystal's. In one direction its order has next to no stiffness, since its layers or chains are hardly coupled or since couplings cancel, and a lone layer or chain of such spins never quite orders. So the Monte Carlo's figure is only an estimate: the temperature at which the order spreads across the finite sample that was simulated, or across one of its layers. Whether and where the real crystal orders would depend on its anisotropy and on quantum fluctuations, which are left out."]}, "run_times": {"this_property": ["r²SCAN+rVV10 single point, 14 runs (46 atoms, spin-polarised): from 11 s (24 k-points) to 26 s (3×3×3 k-mesh) on 16 vCPUs (AMD EPYC), summing to 3.6 min.", "UppASD, classical Heisenberg Monte Carlo temperature scan with the model's ground state (2 spins and 14 couplings per cell, supercells of some thousands of spins): 37 s on 16 vCPUs (AMD EPYC).", "Together these used 67 vCPU-minutes."]}}